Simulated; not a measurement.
{"formula": "C6H10O6", "space_group": "C2", "property": "refractive index and optical absorption", "method": {"name": "r²SCAN+rVV10 by independent particles, moved to HSE06's gap, without excitons, local fields, phonons or spin–orbit coupling", "program": "dft", "known_error": "In our tests on three crystals of molecules or rare-gas atoms the refractive index was 6 to 9% too high, partly because their relaxed cells are denser than the measured ones."}, "notes": ["The onsets rest on HSE06's gap, which is too narrow in such crystals, and leave out excitons, which lower a real edge and so take back much of that error, or reverse it. In our two tests, that gap lay 0.3 and 0.4 eV above the measured edge of absorption.", "Coordinates of k are in the reciprocal axes of the conventional cell.", "The remaining notes are on the crystal's structure and ground state.", "In a crystal of molecules, the gap in r²SCAN+rVV10 was typically 35 to 45% narrower than by G₀W₀ in our tests."], "structure": {"cell": {"a": 14.777, "b": 4.208, "c": 6.864, "beta": 117.64}, "sites": [["C", "4c", 0.0498, 0, 0.1073], ["C", "4c", 0.1122, 0.8133, 0.4695], ["C", "4c", 0.14, 0.9867, 0.0582], ["H", "4c", 0.0546, 0.2314, 0.186], ["H", "4c", 0.0871, 1.033, 0.5152], ["H", "4c", 0.1023, 0.6161, 0.5607], ["H", "4c", 0.1976, 0.2252, 0.8989], ["H", "4c", 0.1929, 0.8342, 0.5101], ["O", "4c", 0.0501, 0.7488, 0.242], ["O", "4c", 0.1328, 0.1988, 0.9125], ["O", "4c", 0.2115, 0.8026, 0.1529]], "relaxed_in": "r²SCAN+rVV10", "starting_structure": "a measured one from the Crystallography Open Database"}, "values": {"refractive_index_at_long_wavelengths": 1.55, "electronic_permittivity": 2.41, "refractive_index_at_589_nm": 1.56, "refractive_index_at_589_nm_by_polarisation": {"along c": 1.55, "along b": 1.56, "perpendicular to the bc plane": 1.58}, "birefringence_at_long_wavelengths": 0.02, "birefringence_at_589_nm": 0.022, "abbe_number": 68, "onset_of_direct_absorption_at_1_per_μm_eV": 6.08, "onset_above_band_gap_eV": 0.01, "onset_of_direct_absorption_at_10_per_μm_eV": 7.76, "direct_absorption_at_589_nm_per_μm": 0, "efficiency_of_an_ideal_solar_cell_0.5_μm_thick_by_direct_absorption_percent": 0.0}, "ground_state": {"method": "r²SCAN+rVV10", "program": "dft", "energy_above_hull_meV_per_atom": 216, "magnetic_order": "none"}, "notes_on_the_results": {"notes": ["Every transition is moved up by 1.35 eV, which makes the least direct gap 6.08 eV, as in HSE06. That is also its band gap, to within 0.02 eV.", "The transition across r²SCAN+rVV10's least direct gap, at the zone-boundary point k = (0.5, 0.5, −0.5), is weak: its Kane energy 2|p|²/m is 0.06 eV, as a mean over polarisations. The first transition at that point whose mean Kane energy is 1 eV or more lies 2.60 eV higher.", "Some polarisation reaches 1 per μm at 6.08 eV, and at 6.29 eV all of them do, a spread of 0.21 eV. The first polarisation lies along b and the last at 58° from a, 90° apart. In between, the strongest absorption falls back to 2.0 per μm, at 6.28 eV.", "Up to 13 eV, the mean ε₂, smoothed by 0.1 eV, has peaks of 1.4 at 8.0 eV, 2.2 at 8.7 eV, 2.1 at 9.1 eV and 1.7 at 11.4 eV.", "The remaining notes are on the crystal's structure and ground state.", "Its volume ends 7% smaller than in the measured structure from which it began. The calculation leaves out thermal and zero-point expansion."]}, "run_times": {"this_property": ["HSE06 single point with band energies (22 atoms, 36 k-points, bands at 5 k-points): 13 s on 16 vCPUs (AMD EPYC).", "r²SCAN+rVV10 single point with independent-particle optics (22 atoms, 96 k-points, 48-point k-mesh for the optics, 85 bands, k·p interpolation between the k-points): 20 s on 16 vCPUs (AMD EPYC).", "r²SCAN+rVV10 single point with independent-particle optics (22 atoms, 96 k-points, 1 k-point for the optics, 35 empty bands): 13 s on 16 vCPUs (AMD EPYC).", "Together these used 12 vCPU-minutes."]}}